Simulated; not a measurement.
{"formula": "Ba4Nb2TeO12", "space_group": "R3m", "property": "Seebeck coefficient against doping and temperature", "of": {"carriers": "holes"}, "method": {"name": "Boltzmann equation at a constant relaxation time, on HSE06's bands with spin–orbit coupling, as our own script fitted them to its levels and r²SCAN's", "program": "The DFT code and BoltzTraP2 26.3.1", "known_error": "In our only tests with gaps over 1 eV in r²SCAN, on three oxides and TiCoSb, whose gaps reach 2.2 eV, it fell short of all 14 measured coefficients, typically by a third. Our checks add no k-points between the lines that a note describes, so a value can occasionally be off by several times what they show, above all where many bands cross near an edge, as in a supercell."}, "notes": ["Each mass is that of one parabolic band with as many holes and the same conductivity or Seebeck coefficient.", "While one sign of carrier conducts, the coefficient depends on how the relaxation time changes with energy, and not on its length. The second set of values has scattering in proportion to the density of states, which in doped crystals missed measurements by more, nearly always falling short, and sometimes had the wrong sign.", "Doping only moves the Fermi level in the static crystal's bands, which is crude at 10²¹ per cm³. Phonon drag and polarons are left out, and whether the crystal can be so doped or so heated isn't calculated.", "The remaining notes are on the crystal's structure and ground state.", "In a wide-gap oxide of Ti, V, Nb, Ta, Mo or W, the gap in r²SCAN is typically 0 to 15% below the measured edge of absorption, by our tests."], "caution": "Some of these results are doubtful; see the notes after them.", "values": {"net_doping_per_cm3": [1e+18, 1e+19, 1e+20, 1e+21], "seebeck_coefficient_microvolt_per_K": {"300 K": [779, 581, 383, 190], "600 K": [824, 626, 427, 226], "900 K": [841, 642, 444, 242]}, "seebeck_coefficient_with_scattering_by_density_of_states_microvolt_per_K": {"300 K": [732, 534, 340, 171], "600 K": [819, 621, 423, 228], "900 K": [842, 644, 445, 245]}, "seebeck_coefficient_by_axis_microvolt_per_K": {"a": {"300 K": [781, 583, 385, 192], "600 K": [825, 627, 428, 227], "900 K": [840, 642, 443, 242]}, "c": {"300 K": [714, 515, 318, 131], "600 K": [783, 584, 386, 191], "900 K": [861, 663, 466, 276]}}, "conductivity_over_relaxation_time_1e18_per_ohm_m_s": {"300 K": [0.0055, 0.055, 0.55, 5.5], "600 K": [0.005, 0.05, 0.5, 4.9], "900 K": [0.0043, 0.043, 0.43, 4.2]}, "conductivity_over_relaxation_time_by_axis_1e18_per_ohm_m_s": {"a": {"300 K": [0.0079, 0.079, 0.79, 8.0], "600 K": [0.0074, 0.074, 0.74, 7.2], "900 K": [0.0064, 0.064, 0.64, 6.2]}, "c": {"300 K": [0.00058, 0.0058, 0.057, 0.45], "600 K": [0.00034, 0.0034, 0.033, 0.29], "900 K": [0.00027, 0.0027, 0.027, 0.25]}}, "fermi_level_below_the_valence_band_top_eV": {"300 K": [-0.16, -0.1, -0.04, 0.03], "600 K": [-0.38, -0.26, -0.14, -0.02], "900 K": [-0.62, -0.44, -0.26, -0.07]}, "conductivity_mass_in_electron_masses": {"300 K": [5.1, 5.1, 5.2, 5.1], "600 K": [5.6, 5.6, 5.6, 5.7], "900 K": [6.5, 6.5, 6.5, 6.7]}, "seebeck_mass_in_electron_masses": {"300 K": [9.1, 9.1, 9.1, 8.8], "600 K": [6.5, 6.5, 6.4, 6.0], "900 K": [4.9, 4.9, 4.9, 4.6]}, "highest_power_factor_over_relaxation_time_1e10_W_per_m_K2_s": {"300 K": 20, "600 K": 25, "900 K": 25}, "doping_at_that_power_factor_per_cm3": {"300 K": 1e+21, "600 K": 1e+21, "900 K": 1e+21}, "seebeck_coefficient_at_that_power_factor_microvolt_per_K": {"300 K": 190, "600 K": 226, "900 K": 242}, "gap_of_these_bands_eV": 4.42}, "structure": {"cell": {"a": 5.793, "c": 28.393}, "sites": [["Ba", "3a", 0, 0, 0], ["Ba", "3a", 0, 0, 0.1478], ["Ba", "3a", 0, 0, 0.4228], ["Ba", "3a", 0, 0, 0.576], ["Nb", "3a", 0, 0, 0.2854], ["Nb", "3a", 0, 0, 0.8642], ["Te", "3a", 0, 0, 0.7063], ["O", "9b", 0.161, 0.839, 0.7402], ["O", "9b", 0.1695, 0.8305, 0.5023], ["O", "9b", 0.1711, 0.8289, 0.9172], ["O", "9b", 0.1721, 0.8279, 0.3299]], "relaxed_in": "r²SCAN", "starting_structure": "a guess, made by putting other elements into another crystal's structure, and relaxing or resizing it with learned potentials"}, "ground_state": {"method": "r²SCAN", "program": "dft", "energy_above_hull_meV_per_atom": 1, "magnetic_order": "none"}, "notes_on_the_results": {"notes": ["The holes are so heavy that they may hop rather than move in bands, which the calculation assumes.", "The bands are r²SCAN's, corrected by a fit to HSE06's own levels at 34 k-points. Near the edges the fit misses a point that is left out of it by about 4 meV, on average.", "The bands have a gap of 4.42 eV, against a gap of 3.36 eV in r²SCAN with spin–orbit coupling.", "Within 0.3 eV of their top, the valence bands have maxima at Γ (one valley, shared by 2 bands) and at Γ (one valley, 0.04 eV lower).", "The sums count the calculated bands' states within 1.2 eV of the band edges, with BoltzTraP2's limit on the Fermi function's argument (fd._FD_XMAX) set to 60. For the second set, our script finds the mean squared velocity at each energy in bins of 0.005 meV, on up to eight randomly shifted k-meshes.", "BoltzTraP2 interpolated the bands from 253 k-points that symmetry leaves distinct, and misses further points near the edges by about 1 meV. The crystal's lattice planes lie up to 9.5 Å apart, so each k-point near a band edge was put on a line of 16 across the zone, at right angles to those planes. As a check, the sums were repeated with lines of half as many, and with a Fourier series that is smoother from one line to the next, each time with other random shifts. That changes the given tables of Seebeck coefficients and conductivities by 1% or less, with a coefficient's size taken as at least 86 μV/K and at most 500.", "The values without an axis are for grains of all orientations side by side. It can conduct under 5% as well along c as it does at best, so the coefficient there is of little use.", "The highest power factor is sought among the dopings of 10¹⁷ to 10²¹ per cm³ that give the coefficient the carriers' own sign, and leave the Fermi level within 0.5 eV of the gap. At 300, 600 and 900 K it is still rising at one of those limits."]}, "run_times": {"this_property": ["r²SCAN+SOC single point with band energies, 4 runs (19 atoms, 32 k-points): from 14 s (bands at 4 k-points) to 50 s (bands at 56 k-points) on 16 vCPUs (AMD EPYC), summing to 2.3 min.", "Gaussian-process model of a hybrid's correction to the bands, 3 runs: 2 s each on 4 vCPUs, summing to 6 s.", "HSE06+SOC single point with band energies, 3 runs (19 atoms, 16 k-points, light settings): from 4.0 min (bands at 9 k-points) to 5.1 min (bands at 12 k-points) on 16 vCPUs (AMD EPYC), summing to 14 min.", "r²SCAN+SOC single point with band energies, 2 runs (19 atoms, 32 k-points, bands at 71 k-points): 3.3 to 3.6 min each on 16 vCPUs (Intel Xeon).", "BoltzTraP2, band interpolation and Boltzmann transport, 3 runs (19 atoms, 36 bands): from 36 s to 47 s (both of those: 253 irreducible k-points) on 4 vCPUs (AMD EPYC), summing to 2.0 min.", "BoltzTraP2, band interpolation and search for valleys (19 atoms, 36 bands, 117 irreducible k-points): 3 s on 4 vCPUs (AMD EPYC).", "Together these used 6.2 vCPU-hours."]}}